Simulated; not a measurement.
{"formula": "MgNiRh4In2", "space_group": "P4/mmm", "property": "Bader charges", "method": {"name": "r²SCAN, with Bader's analysis of the density", "program": "our DFT code", "known_error": "In our tests on over 100 crystals, our DFT code's and VASP's mean charges of an element differed by 0.01 e in the median, and by about 0.3 e at most, in perchlorates, where our DFT code's match a calculation with all the electrons."}, "notes": ["Sites are numbered by element in the order of the structure's list, and are given only where an element's atoms differ by 0.05 e or more.", "A Bader charge is not an oxidation state: in a salt it's usually smaller, and in an alloy it also counts how the atoms share the space.", "Our own script averages the atoms' charges, and gives any maximum of the density on a bond between two like atoms of a non-metal or metalloid to those atoms.", "Electrons between the atoms, as in an electride, count as an atom's unless the density has a maximum there.", "The remaining notes are on the crystal's structure and ground state.", "r²SCAN can give a metal moments that are too large, or that the real one lacks, and can choose the wrong order."], "structure": {"cell": {"a": 4.398, "c": 6.224}, "sites": [["Mg", "1a", 0, 0, 0], ["Ni", "1d", 0.5, 0.5, 0.5], ["Rh", "4i", 0, 0.5, 0.2589], ["In", "1b", 0, 0, 0.5], ["In", "1c", 0.5, 0.5, 0]], "relaxed_in": "r²SCAN", "starting_structure": "a calculated one from the Open Quantum Materials Database"}, "values": {"mean_charges_e": {"Mg": 1.61, "Ni": 0.27, "Rh": -0.77, "In": 0.6}, "charges_of_unlike_sites_e": {"In1": 0.68, "In2": 0.52}, "mean_basin_volumes_Å3": {"Mg": 5.2, "Ni": 11.5, "Rh": 18.6, "In": 14.7}}, "ground_state": {"method": "r²SCAN", "program": "our DFT code", "energy_above_hull_meV_per_atom": 52, "magnetic_order": "ferromagnetic"}, "run_times": {"this_property": ["Our DFT code, r²SCAN single point with Bader charges (8 atoms, 784 k-points, spin-polarised): 80 s on 4 vCPUs (AMD EPYC)."]}}